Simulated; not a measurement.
{"material": "amorphous As₄₈Se₅₂", "nominal_atomic_percent": {"As": 48.0, "Se": 52.0}, "how_its_cells_were_made": "A learned potential (a NEP) cooled 6 melts of about 100 atoms (starting temperature 1200 K) at 0.7 K/ps, under 0.3 GPa, and another, PET-MAD, annealed them. VASP, in r²SCAN+rVV10 without spin, then relaxed each glass's atoms and volume at 0 K. The melts were cooled under a load, which was chosen to bring six trial glasses near their measured densities. So fast a quench leaves more disorder than a real glass has, and the composition may really crystallise or unmix.", "cell": "Number 1 of 6. One cell's values scatter about the glass's.", "atoms_in_the_cell": {"As": 48, "Se": 52}, "structure": {"method": "A learned potential's quench, last relaxed in r²SCAN+rVV10 by our DFT code.", "cubic_cell_side_angstrom": 14.116, "positions_angstrom": {"As": [[12.1, 13.31, 1.57], [4.86, 7.88, 10.4], [1.21, 8.05, 10.01], [13.55, 6.79, 7.4], [2.86, 11.73, 3.76], [4.69, 13.84, 13.34], [11.44, 7.04, 3.84], [8.02, 7.81, 5.23], [3.47, 2.34, 5.23], [7.01, 13.7, 0.3], [9.55, 1.41, 3.02], [8.73, 3.6, 2.07], [3.2, 8.37, 8.64], [12.12, 8.68, 6.68], [0.82, 1.76, 3.28], [0.34, 13.83, 0.87], [8.26, 0.12, 6.21], [12.3, 9.61, 9.0], [10.85, 4.27, 7.86], [11.43, 13.66, 13.29], [7.6, 10.22, 1.95], [11.32, 7.91, 12.62], [9.23, 4.85, 11.03], [11.08, 7.67, 10.09], [13.05, 10.59, 0.16], [4.42, 0.54, 8.71], [2.98, 4.73, 10.7], [13.51, 13.61, 7.37], [5.55, 2.54, 1.53], [0.14, 5.27, 2.68], [11.2, 0.42, 7.59], [5.84, 13.04, 11.29], [2.88, 1.27, 10.55], [13.59, 10.25, 5.26], [3.13, 6.28, 7.31], [7.43, 6.43, 8.2], [12.34, 5.61, 12.65], [3.07, 9.85, 2.09], [7.88, 7.19, 0.09], [10.98, 13.07, 9.67], [1.71, 6.65, 1.32], [7.52, 2.8, 8.7], [2.88, 10.12, 5.76], [10.13, 10.41, 4.34], [6.04, 11.94, 5.11], [3.17, 11.4, 10.09], [3.57, 5.51, 2.62], [5.53, 7.0, 2.39]], "Se": [[0.58, 3.32, 1.4], [11.78, 2.29, 9.0], [7.99, 13.0, 12.31], [7.69, 3.01, 11.1], [13.52, 0.68, 12.91], [10.97, 2.57, 4.57], [8.73, 9.48, 14.06], [11.78, 11.43, 12.41], [7.86, 0.44, 8.6], [13.34, 12.75, 9.61], [5.88, 11.71, 1.16], [5.09, 10.75, 11.43], [11.77, 11.93, 5.3], [12.07, 5.85, 1.8], [11.55, 9.23, 2.79], [1.09, 11.68, 0.03], [9.14, 6.43, 3.56], [1.29, 7.01, 5.88], [1.46, 10.11, 11.22], [3.18, 1.13, 3.19], [9.15, 11.94, 2.7], [1.13, 8.56, 2.68], [10.22, 10.83, 8.96], [6.41, 6.16, 6.01], [7.99, 11.83, 6.56], [5.53, 7.74, 0.12], [8.2, 6.95, 11.81], [4.15, 4.31, 0.64], [5.08, 2.82, 8.38], [2.06, 6.62, 11.83], [4.61, 11.35, 6.95], [5.17, 5.5, 10.08], [10.48, 4.1, 12.92], [1.79, 4.72, 8.59], [12.57, 4.86, 6.28], [9.37, 3.31, 6.19], [0.99, 10.85, 7.07], [6.08, 0.26, 5.1], [11.56, 1.57, 1.69], [0.66, 12.45, 3.74], [2.62, 0.47, 6.93], [0.7, 1.5, 7.88], [13.61, 8.5, 13.2], [6.68, 8.57, 8.95], [7.52, 2.91, 0.11], [2.23, 13.26, 11.4], [4.75, 8.93, 3.59], [4.62, 1.87, 12.19], [6.67, 3.64, 3.4], [1.38, 3.42, 5.03], [9.41, 7.49, 7.2], [12.63, 5.78, 10.22]]}}, "density": {"method": "The volume that VASP's r²SCAN+rVV10 gave after the learned potential's quench.", "known_error": "It was about 4% under the measured density in 32 chalcogenide glasses and films.", "g_per_cm3": 4.55}, "thermal_conductivity": {"method": "Calculated by the harmonic theory of Allen and Feldman, in r²SCAN+rVV10 without spin, by our plane-wave PAW DFT code. That relaxed the cell's atoms again at its volume, to 0.003 eV/Å, and found its force constants by perturbation theory, at 300 eV and Γ. They were interpolated to 4×4×4 wavevectors, with the long-ranged forces of the Born charges. A mode's diffusivity sums its couplings to the others by the heat flux, and we gave that sum's delta function a Gaussian's standard deviation of 0.39 meV, which is four spacings of the lower half of the modes. The modes have Bose–Einstein statistics, and the structure is frozen at every temperature. Anharmonicity, the long free paths of sound waves, any electrons' heat and a film's interfaces are left out.", "known_error": "It usually reads low, and it failed its check on changes. For about 35 chalcogenide glasses and films at room temperature, it gave a median of about 0.75 of the measured value, and 0.6 to 1.15 for eight in ten. Most bulk selenides read about 0.7, as did Ge₂Sb₂Te₅, the best-measured film, while one laboratory's films and two Te-rich glasses mostly read high. It followed the changes among bulk Ge–Ga–Se glasses, but among like tellurides it did worse than assuming none. Other temperatures are unchecked, and many such glasses soften or crystallise below 600 K.", "at_300_k_w_per_m_k": 0.163, "along_x_y_and_z_at_300_k_w_per_m_k": [0.178, 0.171, 0.139], "by_temperature_w_per_m_k": {"100 K": 0.144, "150 K": 0.154, "200 K": 0.159, "250 K": 0.161, "300 K": 0.163, "400 K": 0.164, "500 K": 0.165, "600 K": 0.165}}, "dielectric_response": {"method": "Perturbation theory in r²SCAN+rVV10 by our DFT code, on one shifted k-point, with the ions' part from the harmonic modes at Γ. One soft mode can dominate that part in a cell.", "known_error": "These weren't checked against measurements, and defect levels in a quenched cell's gap can inflate them. In 99 chalcogenide cells the electronic constant was a median 6% above that of a method in VASP, and the static one 9%. In this cell, the program warned that the k-points may be too few for this response.", "electronic_dielectric_constant": 9.72, "static_dielectric_constant": 13.7, "mean_born_charges_e": {"As": 1.29, "Se": -1.19}}, "run_times": ["r²SCAN+rVV10 relaxation, perturbation theory with a field and Allen–Feldman sums in our DFT code (100 atoms): 938 s on 16 vCPUs (AMD EPYC)."]}